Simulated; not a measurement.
{"formula": "Na2CrRh2Se6", "space_group": "C2/m", "property": "band gap", "method": {"name": "HSE06, without phonons or spin–orbit coupling", "program": "dft", "known_error": "In our tests HSE06 left no gap in two magnets that are measured to have one of about 1 eV or more."}, "notes": ["The calculation keeps the crystal's symmetry, so it could miss a gap that needs orbitals or charges to order, or atoms to pair.", "The remaining notes are on the crystal's structure and ground state.", "Without a U, r²SCAN can turn an insulating sulfide or selenide with moments into a metal, as r²SCAN did GaV₄S₈ in our tests, though most such metals had no gap in HSE06 either.", "r²SCAN can give a metal moments that are too large, or that the real one lacks, and can choose the wrong order."], "caution": "The crystal's structure or ground state is in some doubt; see the notes after the results.", "structure": {"cell": {"a": 6.298, "b": 11.033, "c": 7.298, "beta": 107.08}, "sites": [["Na", "4g", 0, 0.166, 0], ["Cr", "2c", 0, 0, 0.5], ["Rh", "4h", 0, 0.334, 0.5], ["Se", "4i", 0.2721, 0, 0.302], ["Se", "8j", 0.2332, 0.1697, 0.6949]], "relaxed_in": "r²SCAN", "starting_structure": "a calculated one from the Alexandria database"}, "values": {"band_gap_eV": 0.0}, "ground_state": {"method": "r²SCAN", "program": "dft", "energy_above_hull_meV_per_atom": 58, "band_gap_eV": 0.0, "magnetic_order": "ferromagnetic", "kind_of_order_is_decided_in_this_method": false}, "notes_on_the_results": {"notes": ["It isn't counted as a half-metal in HSE06: the minority spin has a gap of 1.78 eV, but the Fermi level lies at or beyond its lower edge.", "The remaining notes are on the crystal's structure and ground state.", "The magnetic order is undecided, since the lowest states are too close to rank with confidence.", "The ground state's Fermi level lies about 0.2 eV below a gap of about 1.0 eV, with 1 hole between them for every 11 atoms."]}, "run_times": {"this_property": ["HSE06 single point with band energies, 2 runs (11 atoms, 80 k-points, bands at 14 k-points, spin-polarised): 71 s to 2.6 min each on 16 vCPUs.", "PBEsol+U single point, 6 runs (11 atoms, 12 k-points, spin-polarised): 4 to 5 s each on 4 vCPUs (AMD EPYC), summing to 27 s.", "PBEsol+U search for the lowest filling of the orbitals (11 atoms, 12 k-points, spin-polarised, light settings): 5 s on 4 vCPUs (AMD EPYC).", "Together these used 62 vCPU-minutes."]}}